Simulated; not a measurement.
{"formula": "C7H5ONS", "space_group": "P2_1", "property": "band gap under pressure", "method": {"name": "r²SCAN+rVV10, from cells of slightly less and more volume with the shape and atoms relaxed, at 0 K", "program": "dft", "known_error": "In our tests of r²SCAN on nine mostly stiff crystals without moments, the gap's dE/d ln V was on average 1.0 eV from the measured one and its dE/dP 7 meV per GPa, though a soft crystal's error per GPa can be many times that."}, "notes": ["Its molecules, chains or layers are only weakly bound to one another, so the modulus, and any slope per GPa, is rough.", "The remaining notes are on the crystal's structure and ground state.", "In a crystal of molecules, the gap in r²SCAN+rVV10 was typically 35 to 45% narrower than by G₀W₀ in our tests."], "caution": "Some of these results are doubtful; see the notes after them.", "structure": {"cell": {"a": 4.307, "b": 8.89, "c": 8.272, "beta": 92.06}, "sites": [["C", "2a", 0.0525, 0, 0.1856], ["C", "2a", 0.0716, 0.7346, 0.6832], ["C", "2a", 0.0767, 0.1555, 0.198], ["C", "2a", 0.1173, 0.4136, 0.7114], ["C", "2a", 0.2431, 0.6492, 0.5769], ["C", "2a", 0.2666, 0.493, 0.5909], ["C", "2a", 0.356, 0.0771, 0.991], ["H", "2a", 0.0575, 0.8558, 0.6742], ["H", "2a", 0.1345, 0.2926, 0.7234], ["H", "2a", 0.3626, 0.7047, 0.4806], ["H", "2a", 0.3488, 0.3048, 0.0597], ["H", "2a", 0.4048, 0.4324, 0.5056], ["O", "2a", 0.2243, 0.9529, 0.0577], ["N", "2a", 0.2674, 0.1984, 0.075], ["S", "2a", 0.4178, 0.5648, 0.1657]], "relaxed_in": "r²SCAN+rVV10", "starting_structure": "a measured one from the Crystallography Open Database"}, "values": {"gap_slope_with_pressure_meV_per_GPa": -229, "gap_slope_with_log_volume_eV": 2.72, "least_direct_gap_slope_with_log_volume_eV": 0.22, "hydrostatic_bulk_modulus_GPa": 11.9}, "ground_state": {"method": "r²SCAN+rVV10", "program": "dft", "energy_above_hull_meV_per_atom": 226, "band_gap_eV": 3.37, "magnetic_order": "none"}, "notes_on_the_results": {"notes": ["With 2% less and more volume (steps of 0.02 in ln V), and the shape and atoms relaxed, the pressure changes by +0.26 and −0.22 GPa, which is a bulk modulus of 11.9 GPa. Each 1% of volume changes a by 0.56%, b by 0.23% and c by 0.20%, and the angles too.", "The r²SCAN+rVV10 gap changes by −56 meV when squeezed and by +53 meV when stretched, so dE/d ln V is 2.72 eV and dE/dP is −228.5 meV per GPa.", "The least direct gap changes by −8 meV when squeezed and by +1 meV when stretched, so its dE/d ln V is 0.22 eV and its dE/dP is −18.8 meV per GPa. The two sides differ, so that slope is rough.", "A slope of under 1 eV in the volume is within the method's error, so even its sign is unsure."]}, "run_times": {"this_property": ["r²SCAN+rVV10 relaxation in a fixed cell, 9 runs (30 atoms, 126 k-points): from 15 s (1 step) to 86 s (9 steps) on 16 vCPUs (Intel Xeon), summing to 7.3 min.", "r²SCAN+rVV10 single point with band energies, 3 runs (30 atoms): from 13 s (36 k-points, bands at 50 k-points) to 17 s (45 k-points, bands at 64 k-points) on 16 vCPUs (Intel Xeon), summing to 44 s.", "Together these used 2.1 vCPU-hours."]}}